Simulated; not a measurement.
{"formula": "ZrPdAu4", "space_group": "C2/m", "property": "Bader charges", "method": {"name": "r²SCAN, with Bader's analysis of the density", "program": "our DFT code", "known_error": "In our tests on over 100 crystals, our DFT code's and VASP's mean charges of an element differed by 0.01 e in the median, and by about 0.3 e at most, in perchlorates, where our DFT code's match a calculation with all the electrons."}, "notes": ["Sites are numbered by element in the order of the structure's list, and are given only where an element's atoms differ by 0.05 e or more.", "A Bader charge is not an oxidation state: in a salt it's usually smaller, and in an alloy it also counts how the atoms share the space.", "Our own script averages the atoms' charges, and gives any maximum of the density on a bond between two like atoms of a non-metal or metalloid to those atoms.", "Electrons between the atoms, as in an electride, count as an atom's unless the density has a maximum there.", "The values leave out spin–orbit coupling."], "structure": {"cell": {"a": 5.09, "b": 8.756, "c": 5.087, "beta": 112.61}, "sites": [["Zr", "2a", 0, 0, 0], ["Pd", "2d", 0, 0.5, 0.5], ["Au", "4g", 0, 0.3348, 0], ["Au", "4h", 0, 0.1639, 0.5]], "relaxed_in": "r²SCAN", "starting_structure": "a calculated one from the Alexandria database"}, "values": {"mean_charges_e": {"Zr": 1.85, "Pd": -0.18, "Au": -0.42}, "charges_of_unlike_sites_e": {"Au1": -0.52, "Au2": -0.32}, "mean_basin_volumes_Å3": {"Zr": 12.8, "Pd": 16.5, "Au": 18.8}}, "ground_state": {"method": "r²SCAN", "program": "our DFT code", "energy_above_hull_meV_per_atom": 48, "magnetic_order": "none"}, "run_times": {"this_property": ["Our DFT code, r²SCAN single point with Bader charges (6 atoms, 900 k-points): 32 s on 4 vCPUs (AMD EPYC)."]}}